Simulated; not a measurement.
{"formula": "MgSiN2", "space_group": "Pna2_1", "property": "point defect", "of": {"defect": "interstitial H"}, "method": {"name": "DD-RSH-CAM supercell at one k-point, with the atoms held where r²SCAN left them after a search in PBEsol, and corrected for its size", "program": "VASP 6.6.1, with our DFT code for the band gap and the permittivities, and pydefect 0.10.1 for the correction", "known_error": "Hydrogen's levels were 0.13 eV from measured ones on average in eight semiconductors, though in wide gaps it came out deep where a shallow state is also seen."}, "notes": ["Charges from +1 to −1 were calculated, in a supercell of 64 atoms whose images lie 9.7 Å apart. There, at one mean-value k-point, away from Γ, VASP relaxed twelve defect structures with PBEsol, and then, with r²SCAN, the best at each charge that the defect held. A relaxation stops, often at its first step in the second functional, once it is predicted to gain under 4 meV more in the first or 8 meV in the second, and that gain is counted. One that runs out of steps may have up to 50 meV left. The size correction (after Kumagai and Oba) uses a static permittivity of 7.5 to 9.3 by axis.", "Only its likeliest places were calculated, so a lower one may have been missed. Only the nearest neighbours are listed, so longer bonds may be left out.", "The remaining notes are on the crystal's structure and ground state.", "The gap in r²SCAN is typically 20 to 30% too narrow, by our tests."], "caution": "The crystal's structure or ground state is in some doubt; see the notes after the results.", "structure": {"cell": {"a": 5.271, "b": 6.454, "c": 4.985}, "sites": [["Mg", "4a", 0.0846, 0.1228, 0], ["Si", "4a", 0.0701, 0.6255, 0.0124], ["N", "4a", 0.0484, 0.5953, 0.3594], ["N", "4a", 0.1094, 0.1557, 0.423]], "relaxed_in": "r²SCAN", "starting_structure": "a calculated one from the Materials Project"}, "values": {"host_band_gap_eV": 6.45, "stable_charges": [1, -1], "transition_levels": [{"charges": "+1/-1", "above_valence_band_eV": 4.08, "below_conduction_band_eV": 2.36}]}, "ground_state": {"method": "r²SCAN", "program": "our DFT code", "energy_above_hull_meV_per_atom": 0, "magnetic_order": "none"}, "notes_on_the_results": {"notes": ["VASP then ran DD-RSH-CAM on three of the defect's structures and on the perfect cell, with the atoms held. Those are the states that were stable in r²SCAN or might become so, and the hybrid hasn't tested any other charge. The valence-band top is the perfect cell's highest level, moved by r²SCAN's step from its k-point to the true top, and the gap of 6.4 eV is DD-RSH-CAM's by our DFT code. DD-RSH-CAM's share of exact exchange falls from 100% at short range to 24% at long range, which is the inverse of the crystal's electronic permittivity, and is half way between at 0.3 Å.", "As the Fermi level rises through the gap, the defect's charge goes from +1 to −1. (+1/−1) lies 4.08 eV above the valence-band top and 2.36 eV below the conduction-band bottom. It takes more than one electron at once (negative U), and there the charge 0 lies 0.95 eV higher.", "Counting from the valence-band top, the study from r²SCAN's energies, in HSE06's gap of 5.5 eV, has (+1/−1) at 3.35 eV. That puts (+1/−1) 2.18 eV below HSE06's conduction-band bottom.", "At a charge of +1, it has 1 N at 1.04 Å. At a charge of −1, it has 1 Si at 1.68 Å and 2 Mg at 1.85 to 2.09 Å.", "The remaining notes are on the crystal's structure and ground state.", "Learned potentials relaxed some other structures of this formula and put them higher, and DFT didn't calculate them, so one may still be lower."]}, "run_times": {"this_property": ["Our DFT code, r²SCAN DFPT permittivity and Born charges with their ground state (16 atoms, 72 k-points, 288-point k-mesh for the field's response in a reduced basis): 45 s on 16 vCPUs (AMD EPYC).", "Our DFT code, RPA@r²SCAN dielectric matrix at one q-point with its ground state (16 atoms, 4 k-points, 707 empty bands, 150 eV screening cutoff): 16 s on 16 vCPUs (AMD EPYC).", "Our DFT code, DD-RSH-CAM single point (16 atoms, 36 k-points): 29 s on 16 vCPUs (Intel Xeon).", "Our DFT code, DD-RSH-CAM's screened stand-in single point with band energies (16 atoms, 36 k-points, bands at 1 k-point): 26 s on 16 vCPUs (Intel Xeon).", "Our DFT code, r²SCAN single point (16 atoms, 72 k-points): 8 s on 4 vCPUs (Intel Xeon).", "Our DFT code, HSE06 single point with band energies (16 atoms, 36 k-points, bands at 1 k-point): 19 s on 16 vCPUs (AMD EPYC).", "Our DFT code, r²SCAN single point with band energies (16 atoms, 108 k-points, bands at 4 k-points): 9 s on 4 vCPUs (AMD EPYC).", "Our DFT code, r²SCAN DFPT Γ-point phonons, permittivity and Born charges with their ground state (16 atoms, 72 k-points, 288-point k-mesh for the field's response in a reduced basis): 4.5 min on 16 vCPUs (AMD EPYC).", "pydefect, finite-size charge corrections, 14 runs: 2 to 3 s each on 4 vCPUs, summing to 29 s.", "Its runs, timed or not, include those on the perfect crystal, and the semilocal search for the defect's structures."]}}